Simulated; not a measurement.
{"material": "amorphous SiO₂/largely crystalline HfO₂ with an oxide layer of 50% La and 50% Li", "family": "dipole layers between amorphous silica and largely crystalline hafnia", "design": {"dopant": "La", "codopant": "Li", "share": 50}, "added_cations_1e14_per_cm2": {"La": 3.63, "Li": 3.63}, "method": "Learned potentials made this structure. NEP89 quenched the two films, and PET-MAD relaxed them, and then, with every mass set to 25 u, melted the middle of the stack at 5000 K, held it at 3200 K for 4.5 ps, cooled it to 1400 K in 9 ps and then to 100 K, and relaxed it. r²SCAN at 500 eV (PAW, Γ point, dipole correction) then relaxed it for up to 12 steps, towards 0.12 eV/Å. Atoms tagged 0 stayed where the potentials put them, and those tagged 2 moved as one body. The undoped stacks' and crystalline oxides' values were calculated beforehand in the DFT code, with the same PAW files. A threshold shift is the vacuum step of a blank, which is the same stack with a layer of HfO₂, less this stack's.", "check_against_measurements": "This method missed its check: for six elements, differences between mean shifts were 0.32 V off, where 0.25 was allowed and predicting no change gives 0.44. That supports a large change's direction, and not its size. The other quantities are unchecked. No measured shift was compared for Li.", "limits": "There is no silicon channel, gate metal or fixed charge, and the layer was put at the interface by hand. The potentials have no explicit long-range electrostatics. PET-MAD's energies favour large dipoles more than r²SCAN's do, so it probably exaggerates differences between layers. The slab's free faces can set its gap. The melt's height is fixed by an assumed volume for each oxide, which the added thickness mostly repeats.", "note": "This is one small glass. Its step scatters from glass to glass by 0.6 to 1.2 V, depending on the layer, so only the mean of many is a prediction. A state's shares are as the DFT code divides it among the atoms, and another division would give other shares.", "zero_of_the_shifts": "The blank only adds HfO₂ to HfO₂, which should shift nothing, yet its vacuum step lies 0.26 ± 0.05 V from that of the stack with no layer, for an unknown cause. So the zero of these shifts is unsure by about that much, and those from the blank were mostly more negative than the measured ones.", "threshold_shift_of_all_cells_V": {"mean": -0.989, "standard_error": 0.079, "cells": 128, "mean_from_the_stack_with_no_layer": -0.724}, "r2SCAN": {"vacuum_step_hafnia_less_silica_eV": 0.106, "slab_gap_eV": 4.332, "highest_filled_state_shares": {"O": 0.95, "Si": 0.0, "Hf": 0.05, "La": 0.0, "Li": 0.0}, "lowest_empty_state_shares": {"O": 0.16, "Si": 0.04, "Hf": 0.02, "La": 0.78, "Li": 0.01}, "threshold_shift_V": -0.56, "largest_force_left_eV_per_angstrom": 0.089, "dopants": {"La": {"effective_coordination_number": 5.03, "oxygen_bond_angstrom": 2.417, "share_of_its_oxygens_on_Si": 0.67, "share_of_its_oxygens_on_Hf": 0.57}, "Li": {"effective_coordination_number": 2.7, "oxygen_bond_angstrom": 1.929, "share_of_its_oxygens_on_Si": 0.91, "share_of_its_oxygens_on_Hf": 0.27}}, "Si_O_Si_bridges": 40, "oxygens_on_one_Si": 17, "O_O_bonds": 0}, "structure_from_the_learned_potentials": {"cell_angstrom": [10.5, 10.5, 29.0], "elements": "O O Si Si Si O O O Si O O Si O O Si O Si O Si Si O O O O O Si O Si O O O O Si O Si Si O O Si O O O O Si O O O O O O Si O O Si O O O O O O Si O Si O Si Si O O O Si Si O O O O O O O Hf O O Hf O Hf O Hf Hf O Hf O Hf Hf O O Hf O O O Hf O O O O O O Hf O O Hf O O Hf O O Hf O Hf O Hf O Hf Hf Hf O Hf O Hf O O O Hf O O O O O O O O O Hf O O Hf La La Li La La O O O O O O Li O O Li Li", "tags": "1110001110011001101110100001111000000010001001111010111100111110101110002211112111212211122112112221222112211121111121111221221112121211221111121111111111111111", "positions_angstrom": [[9.205, 8.35, 16.312], [9.111, 0.627, 10.96], [0.616, 6.536, 10.995], [5.177, 0.056, 7.048], [10.236, 8.836, 7.434], [8.065, 0.122, 8.747], [5.751, 0.35, 14.107], [2.885, 9.247, 9.966], [2.622, 9.656, 13.95], [1.141, 4.42, 7.827], [4.697, 5.555, 5.867], [1.799, 1.637, 12.306], [6.338, 0.341, 11.104], [2.021, 5.082, 5.463], [1.091, 3.98, 6.261], [10.251, 1.56, 8.995], [8.895, 6.921, 15.554], [6.965, 6.523, 7.011], [9.538, 0.2, 9.447], [6.199, 4.086, 9.718], [0.93, 6.352, 9.427], [5.476, 10.496, 8.611], [8.034, 6.959, 9.35], [4.266, 1.364, 6.649], [8.49, 2.088, 7.018], [3.159, 6.142, 5.993], [2.283, 10.496, 5.677], [5.496, 0.957, 9.915], [2.727, 2.914, 12.332], [1.826, 7.407, 11.605], [5.34, 4.799, 10.925], [9.384, 10.019, 6.638], [2.674, 8.983, 6.191], [4.204, 9.258, 6.768], [2.622, 1.268, 6.661], [8.585, 3.684, 6.674], [8.774, 4.814, 7.855], [2.877, 6.382, 7.58], [2.601, 0.357, 9.736], [6.706, 0.15, 6.442], [2.934, 7.616, 5.309], [1.292, 8.655, 7.023], [4.456, 7.272, 11.083], [8.154, 0.487, 7.169], [1.854, 2.555, 6.083], [7.842, 8.975, 11.259], [2.959, 4.543, 9.562], [3.41, 9.111, 12.632], [3.531, 9.448, 15.29], [9.471, 7.399, 7.241], [6.423, 1.795, 13.838], [7.084, 4.106, 6.084], [7.046, 6.595, 11.699], [7.838, 0.032, 11.866], [5.734, 2.528, 9.486], [9.939, 6.866, 14.286], [10.009, 3.853, 5.828], [5.543, 4.683, 8.231], [5.145, 6.014, 13.396], [7.737, 4.043, 10.091], [8.133, 7.461, 10.889], [7.465, 2.106, 15.094], [3.18, 8.259, 11.278], [2.164, 1.002, 8.221], [5.475, 6.191, 11.858], [2.068, 5.464, 8.644], [1.556, 0.797, 10.908], [3.916, 1.132, 10.258], [4.145, 1.367, 16.572], [8.352, 6.4, 7.873], [6.032, 5.204, 6.757], [10.206, 9.215, 9.014], [9.316, 3.25, 22.046], [1.81, 10.111, 21.427], [9.932, 1.702, 20.256], [7.446, 3.645, 17.301], [0.271, 2.092, 12.651], [4.973, 6.332, 18.182], [3.252, 8.511, 21.876], [9.776, 3.205, 18.146], [4.604, 3.475, 18.923], [7.787, 9.08, 17.656], [9.894, 8.594, 23.691], [5.754, 3.665, 20.568], [1.84, 1.516, 23.352], [3.021, 1.474, 21.689], [5.324, 10.351, 15.96], [5.01, 5.623, 20.836], [8.622, 4.981, 18.295], [4.069, 3.293, 21.842], [8.627, 1.331, 21.842], [0.45, 0.044, 19.6], [3.029, 8.023, 19.971], [6.751, 4.667, 22.587], [5.808, 10.412, 20.831], [9.892, 1.409, 15.773], [9.706, 6.944, 21.805], [7.153, 7.657, 23.617], [5.878, 6.531, 22.666], [0.31, 8.532, 19.055], [9.821, 10.086, 21.551], [1.445, 3.466, 21.553], [1.921, 8.562, 23.506], [7.557, 4.5, 20.032], [9.237, 0.08, 18.245], [0.567, 6.837, 23.266], [1.664, 6.726, 21.567], [2.114, 3.298, 17.866], [5.996, 7.169, 19.599], [2.402, 5.011, 19.802], [1.833, 4.941, 23.575], [3.295, 1.704, 18.332], [6.207, 8.659, 16.438], [2.369, 0.755, 13.585], [8.528, 1.834, 17.145], [1.412, 4.366, 14.768], [8.66, 5.154, 21.807], [9.294, 5.672, 16.508], [0.784, 3.436, 19.498], [7.411, 6.69, 15.005], [1.372, 6.907, 19.529], [2.964, 5.087, 21.867], [0.452, 3.299, 23.247], [6.55, 9.202, 19.36], [8.323, 8.454, 22.212], [9.836, 1.334, 23.534], [3.527, 5.054, 17.901], [10.212, 5.272, 19.706], [9.023, 3.78, 13.739], [7.32, 10.247, 22.21], [9.257, 1.696, 13.963], [9.857, 5.125, 23.587], [1.931, 1.692, 19.946], [5.337, 8.302, 21.429], [7.386, 6.883, 21.179], [6.957, 0.469, 17.139], [3.882, 6.677, 22.927], [4.248, 10.435, 22.114], [6.764, 1.851, 20.96], [7.708, 7.006, 18.441], [10.497, 5.022, 13.733], [4.405, 0.973, 19.845], [5.393, 3.006, 13.824], [0.628, 10.184, 23.14], [3.151, 3.009, 14.797], [1.23, 8.777, 16.702], [9.985, 8.746, 13.543], [9.73, 3.128, 10.515], [6.475, 4.586, 15.306], [1.825, 0.138, 18.002], [9.692, 7.226, 11.337], [1.187, 9.058, 14.324], [7.514, 1.721, 12.605], [0.497, 5.082, 11.736], [2.052, 6.614, 17.656], [3.998, 3.308, 8.612], [4.268, 4.515, 16.132], [8.692, 10.27, 13.309], [3.499, 4.08, 11.214], [5.822, 7.499, 14.576]]}, "structure_after_r2SCAN": {"cell_angstrom": [10.5, 10.5, 29.0], "elements": "O O Si Si Si O O O Si O O Si O O Si O Si O Si Si O O O O O Si O Si O O O O Si O Si Si O O Si O O O O Si O O O O O O Si O O Si O O O O O O Si O Si O Si Si O O O Si Si O O O O O O O Hf O O Hf O Hf O Hf Hf O Hf O Hf Hf O O Hf O O O Hf O O O O O O Hf O O Hf O O Hf O O Hf O Hf O Hf O Hf Hf Hf O Hf O Hf O O O Hf O O O O O O O O O Hf O O Hf La La Li La La O O O O O O Li O O Li Li", "tags": "1110001110011001101110100001111000000010001001111010111100111110101110002211112111212211122112112221222112211121111121111221221112121211221111121111111111111111", "positions_angstrom": [[8.979, 8.411, 16.278], [9.064, 0.652, 10.954], [0.604, 6.554, 10.961], [5.177, 0.056, 7.048], [10.236, 8.836, 7.434], [8.065, 0.122, 8.747], [5.571, 0.441, 14.029], [2.848, 9.254, 9.935], [2.481, 9.685, 13.887], [1.141, 4.42, 7.827], [4.697, 5.555, 5.867], [1.696, 1.662, 12.277], [6.263, 0.324, 11.098], [2.021, 5.082, 5.463], [1.091, 3.98, 6.261], [10.244, 1.553, 8.993], [8.708, 6.985, 15.514], [6.965, 6.523, 7.011], [9.531, 0.2, 9.458], [6.179, 4.113, 9.718], [0.898, 6.351, 9.389], [5.476, 10.496, 8.611], [8.043, 6.954, 9.349], [4.266, 1.364, 6.649], [8.49, 2.088, 7.018], [3.159, 6.142, 5.993], [2.283, 10.496, 5.677], [5.452, 0.968, 9.91], [2.587, 2.961, 12.26], [1.885, 7.328, 11.549], [5.336, 4.875, 10.902], [9.384, 10.019, 6.638], [2.674, 8.983, 6.191], [4.204, 9.258, 6.768], [2.622, 1.268, 6.661], [8.585, 3.684, 6.674], [8.774, 4.814, 7.855], [2.877, 6.382, 7.58], [2.561, 0.359, 9.735], [6.706, 0.15, 6.442], [2.934, 7.616, 5.309], [1.292, 8.655, 7.023], [4.517, 7.387, 11.033], [8.154, 0.487, 7.169], [1.854, 2.555, 6.083], [7.822, 9.014, 11.196], [2.942, 4.571, 9.598], [3.311, 9.154, 12.588], [3.35, 9.456, 15.24], [9.471, 7.399, 7.241], [6.275, 1.868, 13.743], [7.084, 4.106, 6.084], [7.076, 6.627, 11.708], [7.769, 0.062, 11.84], [5.709, 2.547, 9.52], [9.79, 6.946, 14.276], [10.009, 3.853, 5.828], [5.543, 4.683, 8.231], [5.06, 6.102, 13.336], [7.719, 4.073, 10.068], [8.143, 7.501, 10.874], [7.29, 2.169, 15.022], [3.176, 8.276, 11.244], [2.164, 1.002, 8.221], [5.484, 6.274, 11.824], [2.068, 5.464, 8.644], [1.503, 0.792, 10.893], [3.871, 1.153, 10.229], [3.872, 1.411, 16.478], [8.352, 6.4, 7.873], [6.032, 5.204, 6.757], [10.206, 9.215, 9.014], [8.994, 3.289, 21.955], [1.488, 10.149, 21.336], [9.637, 1.737, 20.176], [7.179, 3.707, 17.215], [0.166, 2.087, 12.637], [4.65, 6.417, 18.102], [2.93, 8.55, 21.785], [9.493, 3.256, 18.076], [4.298, 3.524, 18.846], [7.52, 9.132, 17.59], [9.572, 8.633, 23.6], [5.439, 3.705, 20.497], [1.518, 1.554, 23.261], [2.699, 1.513, 21.598], [5.114, 10.434, 15.869], [4.697, 5.67, 20.748], [8.335, 5.034, 18.232], [3.748, 3.331, 21.751], [8.305, 1.37, 21.75], [0.152, 0.084, 19.515], [2.705, 8.074, 19.884], [6.429, 4.706, 22.496], [5.488, 10.45, 20.753], [9.694, 1.476, 15.75], [9.384, 6.983, 21.714], [6.831, 7.696, 23.526], [5.556, 6.57, 22.574], [0.021, 8.578, 18.955], [9.499, 10.124, 21.46], [1.123, 3.505, 21.462], [1.599, 8.601, 23.415], [7.233, 4.552, 19.932], [8.943, 0.136, 18.173], [0.245, 6.876, 23.175], [1.342, 6.765, 21.476], [1.841, 3.339, 17.757], [5.692, 7.223, 19.519], [2.097, 5.054, 19.701], [1.511, 4.98, 23.484], [3.004, 1.743, 18.241], [5.984, 8.725, 16.316], [2.285, 0.796, 13.548], [8.271, 1.89, 17.076], [1.274, 4.482, 14.719], [8.338, 5.193, 21.716], [9.076, 5.723, 16.461], [0.505, 3.485, 19.403], [7.243, 6.761, 14.927], [1.056, 6.944, 19.44], [2.642, 5.126, 21.776], [0.13, 3.338, 23.156], [6.246, 9.25, 19.266], [8.001, 8.492, 22.121], [9.514, 1.373, 23.443], [3.245, 5.103, 17.811], [9.907, 5.317, 19.642], [8.91, 3.824, 13.692], [6.998, 10.286, 22.119], [9.116, 1.756, 13.936], [9.535, 5.164, 23.496], [1.634, 1.747, 19.843], [5.015, 8.341, 21.338], [7.068, 6.924, 21.093], [6.686, 0.541, 17.072], [3.56, 6.716, 22.836], [3.926, 10.474, 22.023], [6.439, 1.893, 20.872], [7.41, 7.054, 18.353], [10.342, 5.108, 13.71], [4.102, 1.007, 19.75], [5.246, 3.085, 13.702], [0.306, 10.223, 23.049], [2.988, 3.065, 14.748], [1.033, 8.806, 16.614], [9.822, 8.784, 13.482], [9.705, 3.149, 10.499], [6.294, 4.667, 15.216], [1.543, 0.17, 17.913], [9.719, 7.329, 11.304], [1.028, 9.109, 14.2], [7.407, 1.778, 12.544], [0.391, 5.119, 11.714], [1.757, 6.651, 17.567], [3.926, 3.237, 8.776], [4.064, 4.574, 16.058], [8.543, 10.307, 13.304], [3.461, 4.223, 11.315], [5.652, 7.606, 14.625]]}, "run_times": ["melt and quench of 2 cells with the learned potential PET-MAD, 64 runs (160 atoms): 3,018 to 5,734 s each on 4 vCPUs (AMD EPYC, Intel Xeon).", "r²SCAN relaxation, 128 runs (160 atoms): 147 to 932 s each on 16 vCPUs (AMD EPYC, Intel Xeon).", "HSE06 single point, 4 runs (160 atoms): 391 to 880 s each on 16 vCPUs (AMD EPYC, Intel Xeon)."]}